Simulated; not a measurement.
{"material": "amorphous Zr₀.₈Ta₀.₂O₂.₁ on 4H-SiC", "family": "amorphous insulators on GaN and silicon carbide", "design": {"channel": "4H-SiC", "host": "Zr", "guest": "Ta", "share": 0.2, "nitrogen": 0}, "what": "one periodic stack of amorphous Zr₀.₈Ta₀.₂O₂.₁ and 4H-SiC(0001), with two interfaces", "formula": "Ta6Zr24C120H24O75Si120", "method": "Quenched from the melt with the learned potential PET-MAD, and partly relaxed in r²SCAN with the channel's inner planes held. The barriers use this stack's line-up, HSE06 edges for the channel, and dielectric-dependent PBE0 edges for the vibrating glass. The channel is two mirrored halves, whose backs are capped with hydrogen and face each other across a gap.", "check_against_measurements": {"summary": "Barriers for holes were compared with 18 photoemission values from three groups, mostly of simple oxides on GaN. A change of insulator within one group's values was 0.63 eV off, against 1.03 eV for predicting no change, but among the metal oxides alone it was hardly better than predicting no change. Barriers for electrons failed the same check (1.6 eV off, no better than no change), and oxynitrides, the interface's own dipole and the other properties are unchecked.", "properties": {"barrier for holes": {"bar": "missed, with an error in a change of 0.63 eV, where 0.5 was allowed and predicting no change gives 1.03", "least_change_taken_as_resolved": "0.65 eV"}}, "failed": {"barrier for electrons": "an error in a change of 1.63 eV, against a bar of 0.50 and 1.60 for predicting no change"}}, "known_limit": "Against 12 measured cases on GaN and SiC, ten of this method's conduction edges were within about 0.8 eV, as often high as low. MgO's was about 3 eV too low, and that of an oxide of Al and Ti 1.5 eV too high. So a change in the barrier for electrons between insulators was no better than predicting none.", "caveats": ["By our own rule, a cell is partly crystallised if its cations' strongest Bragg peak is over half a perfect crystal's. Glassy ones have 0.15 to 0.4 of it, and some lie between.", "The hybrid's gaps of these glasses can miss those of real films by about 2 eV either way. Silica's is 9.9 eV against a measured 8.9 (Afanas'ev and Stesmans, 2000), and MgO's barriers on GaN are 2.3 eV for holes and 0.1 for electrons, against a measured 1.2 and 2.8 (Supardan and colleagues, 2019)."], "quench_ps": 13.8, "partly_crystallised": false, "strongest_bragg_peak_of_the_cations": 0.283, "barriers_ev": {"electrons": 0.194, "holes": 2.218}, "r2scan_gap_at_one_k_point_ev": 2.227, "largest_force_left_ev_angstrom": 0.116, "structure_from_learned_potential": {"lattice_angstrom": [[9.228, 5.328, 0.0], [-9.228, 5.328, 0.0], [0.0, 0.0, 43.659]], "sites_fractional": [["Si", 0.0051, 0.5084, 0.6265], ["Si", 0.1669, 0.8357, 0.6271], ["Si", 0.9984, 0.0022, 0.627], ["Si", 0.1681, 0.3329, 0.6272], ["Si", 0.3363, 0.6697, 0.6283], ["Si", 0.3313, 0.1667, 0.6284], ["Si", 0.5008, 0.5019, 0.628], ["Si", 0.6691, 0.8372, 0.6279], ["Si", 0.4999, 0.0002, 0.6283], ["Si", 0.6701, 0.338, 0.6292], ["Si", 0.8353, 0.6709, 0.6287], ["Si", 0.8344, 0.171, 0.6279], ["C", 0.1716, 0.6714, 0.6129], ["C", 0.3345, 0.0022, 0.6138], ["C", 0.1662, 0.1668, 0.6128], ["C", 0.3343, 0.5018, 0.6137], ["C", 0.5015, 0.8349, 0.6136], ["C", 0.5009, 0.3343, 0.6146], ["C", 0.668, 0.6687, 0.614], ["C", 0.8335, 0.0039, 0.6131], ["C", 0.6664, 0.1694, 0.6144], ["C", 0.8349, 0.5041, 0.6135], ["C", 0.9994, 0.8355, 0.6133], ["C", 0.0024, 0.3375, 0.6136], ["Si", 0.1678, 0.6675, 0.5699], ["Si", 0.3336, 0.0005, 0.5703], ["Si", 0.1665, 0.1665, 0.5699], ["Si", 0.3335, 0.5004, 0.5702], ["Si", 0.5001, 0.8334, 0.5703], ["Si", 0.5002, 0.3333, 0.5707], ["Si", 0.6669, 0.6669, 0.5704], ["Si", 0.8332, 0.0007, 0.57], ["Si", 0.6664, 0.1672, 0.5706], ["Si", 0.8332, 0.5007, 0.5702], ["Si", 0.9995, 0.8334, 0.5701], ["Si", 0.0004, 0.3339, 0.5702], ["C", 0.1667, 0.5, 0.5557], ["C", 0.3333, 0.8333, 0.5557], ["C", 0.1667, 1.0, 0.5557], ["C", 0.3333, 0.3333, 0.5557], ["C", 0.5, 0.6667, 0.5557], ["C", 0.5, 0.1667, 0.5557], ["C", 0.6667, 0.5, 0.5557], ["C", 0.8333, 0.8333, 0.5557], ["C", 0.6667, 1.0, 0.5557], ["C", 0.8333, 0.3333, 0.5557], ["C", 0.0, 0.6667, 0.5557], ["C", 0.0, 0.1667, 0.5557], ["Si", 0.1667, 0.5, 0.5123], ["Si", 0.3333, 0.8333, 0.5123], ["Si", 0.1667, 1.0, 0.5123], ["Si", 0.3333, 0.3333, 0.5123], ["Si", 0.5, 0.6667, 0.5123], ["Si", 0.5, 0.1667, 0.5123], ["Si", 0.6667, 0.5, 0.5123], ["Si", 0.8333, 0.8333, 0.5123], ["Si", 0.6667, 1.0, 0.5123], ["Si", 0.8333, 0.3333, 0.5123], ["Si", 0.0, 0.6667, 0.5123], ["Si", 0.0, 0.1667, 0.5123], ["C", 0.1667, 0.6667, 0.4979], ["C", 0.3333, 0.0, 0.4979], ["C", 0.1667, 0.1667, 0.4979], ["C", 0.3333, 0.5, 0.4979], ["C", 0.5, 0.8333, 0.4979], ["C", 0.5, 0.3333, 0.4979], ["C", 0.6667, 0.6667, 0.4979], ["C", 0.8333, 0.0, 0.4979], ["C", 0.6667, 0.1667, 0.4979], ["C", 0.8333, 0.5, 0.4979], ["C", 0.0, 0.8333, 0.4979], ["C", 0.0, 0.3333, 0.4979], ["Si", 0.1667, 0.6667, 0.4547], ["Si", 0.3333, 0.0, 0.4547], ["Si", 0.1667, 0.1667, 0.4547], ["Si", 0.3333, 0.5, 0.4547], ["Si", 0.5, 0.8333, 0.4547], ["Si", 0.5, 0.3333, 0.4547], ["Si", 0.6667, 0.6667, 0.4547], ["Si", 0.8333, 0.0, 0.4547], ["Si", 0.6667, 0.1667, 0.4547], ["Si", 0.8333, 0.5, 0.4547], ["Si", 0.0, 0.8333, 0.4547], ["Si", 0.0, 0.3333, 0.4547], ["C", 1.0, 0.5, 0.4404], ["C", 0.1667, 0.8333, 0.4404], ["C", 0.0, 0.0, 0.4404], ["C", 0.1667, 0.3333, 0.4404], ["C", 0.3333, 0.6667, 0.4404], ["C", 0.3333, 0.1667, 0.4404], ["C", 0.5, 0.5, 0.4404], ["C", 0.6667, 0.8333, 0.4404], ["C", 0.5, 1.0, 0.4404], ["C", 0.6667, 0.3333, 0.4404], ["C", 0.8333, 0.6667, 0.4404], ["C", 0.8333, 0.1667, 0.4404], ["Si", 1.0, 0.5, 0.397], ["Si", 0.1667, 0.8333, 0.397], ["Si", 0.0, 0.0, 0.397], ["Si", 0.1667, 0.3333, 0.397], ["Si", 0.3333, 0.6667, 0.397], ["Si", 0.3333, 0.1667, 0.397], ["Si", 0.5, 0.5, 0.397], ["Si", 0.6667, 0.8333, 0.397], ["Si", 0.5, 1.0, 0.397], ["Si", 0.6667, 0.3333, 0.397], ["Si", 0.8333, 0.6667, 0.397], ["Si", 0.8333, 0.1667, 0.397], ["C", 0.1667, 0.6667, 0.3826], ["C", 0.3333, 0.0, 0.3826], ["C", 0.1667, 0.1667, 0.3826], ["C", 0.3333, 0.5, 0.3826], ["C", 0.5, 0.8333, 0.3826], ["C", 0.5, 0.3333, 0.3826], ["C", 0.6667, 0.6667, 0.3826], ["C", 0.8333, 0.0, 0.3826], ["C", 0.6667, 0.1667, 0.3826], ["C", 0.8333, 0.5, 0.3826], ["C", 0.0, 0.8333, 0.3826], ["C", 0.0, 0.3333, 0.3826], ["H", 0.1667, 0.6667, 0.358], ["H", 0.3333, 0.0, 0.358], ["H", 0.1667, 0.1667, 0.358], ["H", 0.3333, 0.5, 0.358], ["H", 0.5, 0.8333, 0.358], ["H", 0.5, 0.3333, 0.358], ["H", 0.6667, 0.6667, 0.358], ["H", 0.8333, 0.0, 0.358], ["H", 0.6667, 0.1667, 0.358], ["H", 0.8333, 0.5, 0.358], ["H", 0.0, 0.8333, 0.358], ["H", 0.0, 0.3333, 0.358], ["Si", 0.002, 0.5, 0.9988], ["Si", 0.1633, 0.8311, 0.0], ["Si", 0.9926, 0.9933, 0.9973], ["Si", 0.1646, 0.3322, 0.0001], ["Si", 0.3304, 0.6661, 0.9999], ["Si", 0.3307, 0.1666, 0.9982], ["Si", 0.4998, 0.4975, 0.998], ["Si", 0.6649, 0.8315, 0.9987], ["Si", 0.5031, 0.0025, 0.0005], ["Si", 0.6646, 0.3317, 0.0007], ["Si", 0.8336, 0.6633, 0.9999], ["Si", 0.8335, 0.169, 1.0], ["C", 0.165, 0.6652, 0.0146], ["C", 0.3332, 0.0004, 0.013], ["C", 0.1621, 0.1625, 0.0128], ["C", 0.3337, 0.4995, 0.0133], ["C", 0.4995, 0.8327, 0.0139], ["C", 0.4978, 0.332, 0.0141], ["C", 0.6658, 0.6653, 0.0132], ["C", 0.8303, 0.9994, 0.0132], ["C", 0.6674, 0.1674, 0.0151], ["C", 0.8339, 0.4977, 0.0138], ["C", 0.9974, 0.832, 0.0144], ["C", 0.9995, 0.3339, 0.0145], ["Si", 0.166, 0.666, 0.0576], ["Si", 0.3333, 0.0004, 0.0571], ["Si", 0.1655, 0.1654, 0.0568], ["Si", 0.3337, 0.4999, 0.0571], ["Si", 0.5002, 0.8332, 0.0574], ["Si", 0.4993, 0.3332, 0.0573], ["Si", 0.6664, 0.6665, 0.057], ["Si", 0.8329, 0.9998, 0.057], ["Si", 0.6669, 0.1668, 0.0579], ["Si", 0.8339, 0.4998, 0.0574], ["Si", 0.9994, 0.8334, 0.0574], ["Si", 0.9999, 0.3337, 0.0576], ["C", 0.1667, 0.5, 0.072], ["C", 0.3333, 0.8333, 0.072], ["C", 0.1667, 1.0, 0.072], ["C", 0.3333, 0.3333, 0.072], ["C", 0.5, 0.6667, 0.072], ["C", 0.5, 0.1667, 0.072], ["C", 0.6667, 0.5, 0.072], ["C", 0.8333, 0.8333, 0.072], ["C", 0.6667, 1.0, 0.072], ["C", 0.8333, 0.3333, 0.072], ["C", 0.0, 0.6667, 0.072], ["C", 0.0, 0.1667, 0.072], ["Si", 0.1667, 0.5, 0.1153], ["Si", 0.3333, 0.8333, 0.1153], ["Si", 0.1667, 1.0, 0.1153], ["Si", 0.3333, 0.3333, 0.1153], ["Si", 0.5, 0.6667, 0.1153], ["Si", 0.5, 0.1667, 0.1153], ["Si", 0.6667, 0.5, 0.1153], ["Si", 0.8333, 0.8333, 0.1153], ["Si", 0.6667, 1.0, 0.1153], ["Si", 0.8333, 0.3333, 0.1153], ["Si", 0.0, 0.6667, 0.1153], ["Si", 0.0, 0.1667, 0.1153], ["C", 0.1667, 0.6667, 0.1298], ["C", 0.3333, 0.0, 0.1298], ["C", 0.1667, 0.1667, 0.1298], ["C", 0.3333, 0.5, 0.1298], ["C", 0.5, 0.8333, 0.1298], ["C", 0.5, 0.3333, 0.1298], ["C", 0.6667, 0.6667, 0.1298], ["C", 0.8333, 0.0, 0.1298], ["C", 0.6667, 0.1667, 0.1298], ["C", 0.8333, 0.5, 0.1298], ["C", 0.0, 0.8333, 0.1298], ["C", 0.0, 0.3333, 0.1298], ["Si", 0.1667, 0.6667, 0.173], ["Si", 0.3333, 0.0, 0.173], ["Si", 0.1667, 0.1667, 0.173], ["Si", 0.3333, 0.5, 0.173], ["Si", 0.5, 0.8333, 0.173], ["Si", 0.5, 0.3333, 0.173], ["Si", 0.6667, 0.6667, 0.173], ["Si", 0.8333, 0.0, 0.173], ["Si", 0.6667, 0.1667, 0.173], ["Si", 0.8333, 0.5, 0.173], ["Si", 0.0, 0.8333, 0.173], ["Si", 0.0, 0.3333, 0.173], ["C", 1.0, 0.5, 0.1873], ["C", 0.1667, 0.8333, 0.1873], ["C", 0.0, 0.0, 0.1873], ["C", 0.1667, 0.3333, 0.1873], ["C", 0.3333, 0.6667, 0.1873], ["C", 0.3333, 0.1667, 0.1873], ["C", 0.5, 0.5, 0.1873], ["C", 0.6667, 0.8333, 0.1873], ["C", 0.5, 1.0, 0.1873], ["C", 0.6667, 0.3333, 0.1873], ["C", 0.8333, 0.6667, 0.1873], ["C", 0.8333, 0.1667, 0.1873], ["Si", 1.0, 0.5, 0.2307], ["Si", 0.1667, 0.8333, 0.2307], ["Si", 0.0, 0.0, 0.2307], ["Si", 0.1667, 0.3333, 0.2307], ["Si", 0.3333, 0.6667, 0.2307], ["Si", 0.3333, 0.1667, 0.2307], ["Si", 0.5, 0.5, 0.2307], ["Si", 0.6667, 0.8333, 0.2307], ["Si", 0.5, 1.0, 0.2307], ["Si", 0.6667, 0.3333, 0.2307], ["Si", 0.8333, 0.6667, 0.2307], ["Si", 0.8333, 0.1667, 0.2307], ["C", 0.1667, 0.6667, 0.2451], ["C", 0.3333, 0.0, 0.2451], ["C", 0.1667, 0.1667, 0.2451], ["C", 0.3333, 0.5, 0.2451], ["C", 0.5, 0.8333, 0.2451], ["C", 0.5, 0.3333, 0.2451], ["C", 0.6667, 0.6667, 0.2451], ["C", 0.8333, 0.0, 0.2451], ["C", 0.6667, 0.1667, 0.2451], ["C", 0.8333, 0.5, 0.2451], ["C", 0.0, 0.8333, 0.2451], ["C", 0.0, 0.3333, 0.2451], ["H", 0.1667, 0.6667, 0.2696], ["H", 0.3333, 0.0, 0.2696], ["H", 0.1667, 0.1667, 0.2696], ["H", 0.3333, 0.5, 0.2696], ["H", 0.5, 0.8333, 0.2696], ["H", 0.5, 0.3333, 0.2696], ["H", 0.6667, 0.6667, 0.2696], ["H", 0.8333, 0.0, 0.2696], ["H", 0.6667, 0.1667, 0.2696], ["H", 0.8333, 0.5, 0.2696], ["H", 0.0, 0.8333, 0.2696], ["H", 0.0, 0.3333, 0.2696], ["O", 0.859, 0.5205, 0.7121], ["O", 0.3303, 0.6776, 0.9624], ["O", 0.4997, 0.5019, 0.666], ["Zr", 0.4583, 0.8796, 0.7044], ["O", 0.7406, 0.7032, 0.7225], ["O", 0.8363, 0.6764, 0.6672], ["O", 0.6333, 0.8707, 0.724], ["O", 0.1504, 0.818, 0.9634], ["O", 0.2869, 0.1083, 0.7329], ["O", 0.4685, 0.606, 0.8483], ["O", 0.1791, 0.1919, 0.7783], ["Zr", 0.6647, 0.5077, 0.6981], ["O", 0.2997, 0.3409, 0.8323], ["O", 0.1022, 0.486, 0.7744], ["Zr", 0.0057, 0.4405, 0.8194], ["O", 0.751, 0.6951, 0.8378], ["Ta", 0.1103, 0.2009, 0.82], ["Zr", 0.8107, 0.5585, 0.8659], ["O", 0.3111, 0.1584, 0.6656], ["O", 0.9612, 0.095, 0.7216], ["O", 0.5306, 0.0548, 0.7311], ["O", 0.9486, 0.6156, 0.826], ["Zr", 0.0656, 0.0328, 0.8918], ["O", 0.5831, 0.0183, 0.9074], ["Zr", 0.308, 0.4925, 0.6949], ["Zr", 0.8882, 0.3569, 0.6929], ["O", 0.1965, 0.576, 0.835], ["O", 0.7794, 0.372, 0.7873], ["O", 0.8233, 0.9155, 0.8914], ["Zr", 0.821, 0.7884, 0.9327], ["O", 0.0141, 0.5013, 0.9603], ["O", 0.6025, 0.4087, 0.8448], ["Zr", 0.8794, 0.6925, 0.7929], ["O", 0.9902, 0.9008, 0.7875], ["O", 0.712, 0.6335, 0.8961], ["Zr", 0.0412, 0.277, 0.75], ["O", 0.2757, 0.0959, 0.8941], ["O", 0.6688, 0.6245, 0.7818], ["Zr", 0.5534, 0.6805, 0.7514], ["O", 0.0586, 0.0428, 0.8452], ["Ta", 0.6729, 0.1912, 0.9332], ["O", 0.6253, 0.8905, 0.8403], ["Zr", 0.2619, 0.4774, 0.8682], ["O", 0.3461, 0.3922, 0.8979], ["O", 0.9511, 0.5819, 0.8959], ["O", 0.5558, 0.2451, 0.9085], ["Zr", 0.4655, 0.91, 0.8185], ["O", 0.397, 0.486, 0.7772], ["O", 0.3642, 0.658, 0.7278], ["O", 0.3418, 0.6669, 0.6666], ["O", 0.3302, 0.1774, 0.9608], ["O", 0.8398, 0.1881, 0.6652], ["Ta", 0.0263, 0.3344, 0.9313], ["O", 0.8324, 0.655, 0.9623], ["O", 0.4502, 0.7644, 0.7823], ["Zr", 0.5125, 0.5006, 0.817], ["O", 0.2265, 0.307, 0.7238], ["O", 0.8269, 0.2481, 0.7364], ["O", 0.0145, 0.8417, 0.9112], ["O", 0.9905, 0.0034, 0.6649], ["Zr", 0.4341, 0.3283, 0.9285], ["Ta", 0.6624, 0.7752, 0.8677], ["Zr", 0.2423, 0.692, 0.7633], ["O", 0.1521, 0.3354, 0.9629], ["O", 0.0114, 0.5255, 0.6641], ["O", 0.0616, 0.3122, 0.8488], ["O", 0.029, 0.7063, 0.7589], ["O", 0.8125, 0.3582, 0.8466], ["O", 0.2425, 0.804, 0.7222], ["Zr", 0.392, 0.3155, 0.7541], ["O", 0.0855, 0.4285, 0.7131], ["Ta", 0.6541, 0.2206, 0.7544], ["Ta", 0.6415, 0.276, 0.8223], ["O", 0.5895, 0.3368, 0.733], ["O", 0.529, 0.0136, 0.9627], ["Zr", 0.1598, 0.119, 0.6973], ["O", 0.5004, 0.4861, 0.9606], ["O", 0.3046, 0.8232, 0.912], ["O", 0.6803, 0.8459, 0.6652], ["O", 0.499, 0.2973, 0.7922], ["Zr", 0.4014, 0.0108, 0.8849], ["Zr", 0.1547, 0.9356, 0.7605], ["O", 0.0458, 0.1964, 0.9094], ["O", 0.9688, 0.2294, 0.7957], ["Zr", 0.0375, 0.717, 0.7], ["O", 0.8367, 0.1892, 0.962], ["O", 0.6587, 0.3195, 0.9631], ["O", 0.6881, 0.3574, 0.6671], ["O", 0.178, 0.3271, 0.6649], ["O", 0.9615, 0.9662, 0.9606], ["O", 0.537, 0.1101, 0.8465], ["O", 0.4941, 0.9861, 0.6657], ["O", 0.3258, 0.8678, 0.8508], ["O", 0.8441, 0.2938, 0.9115], ["Zr", 0.8186, 0.8953, 0.7007], ["Zr", 0.1015, 0.6848, 0.9279], ["O", 0.522, 0.7317, 0.8995], ["O", 0.483, 0.4983, 0.722], ["O", 0.5937, 0.1043, 0.7916], ["O", 0.034, 0.8968, 0.715], ["O", 0.1503, 0.501, 0.9073], ["Zr", 0.4814, 0.8232, 0.9342], ["O", 0.1549, 0.8267, 0.6641], ["O", 0.2852, 0.8843, 0.785], ["O", 0.6577, 0.8228, 0.96]]}, "structure_after_r2scan": {"lattice_angstrom": [[9.228, 5.328, 0.0], [-9.228, 5.328, 0.0], [0.0, 0.0, 43.659]], "sites_fractional": [["Si", 0.0045, 0.5082, 0.6262], ["Si", 0.1669, 0.8357, 0.627], ["Si", 0.9976, 0.0007, 0.6269], ["Si", 0.1672, 0.3313, 0.6275], ["Si", 0.3357, 0.6686, 0.6286], ["Si", 0.3306, 0.166, 0.6285], ["Si", 0.5004, 0.5014, 0.6281], ["Si", 0.6681, 0.8369, 0.6281], ["Si", 0.4991, 0.9993, 0.6286], ["Si", 0.6696, 0.3372, 0.6285], ["Si", 0.8344, 0.6705, 0.6285], ["Si", 0.834, 0.1704, 0.6277], ["C", 0.1717, 0.6713, 0.613], ["C", 0.3344, 0.002, 0.6138], ["C", 0.1654, 0.1659, 0.6129], ["C", 0.3335, 0.5007, 0.614], ["C", 0.5007, 0.8341, 0.6138], ["C", 0.5003, 0.3339, 0.6147], ["C", 0.6671, 0.6686, 0.6141], ["C", 0.833, 0.0031, 0.6133], ["C", 0.6656, 0.1682, 0.6143], ["C", 0.8344, 0.5038, 0.6133], ["C", 0.9994, 0.8349, 0.6132], ["C", 0.0024, 0.3371, 0.6137], ["Si", 0.1681, 0.6676, 0.5699], ["Si", 0.3337, 0.0005, 0.5703], ["Si", 0.1663, 0.1663, 0.5699], ["Si", 0.3333, 0.5002, 0.5703], ["Si", 0.4999, 0.8332, 0.5704], ["Si", 0.5, 0.3331, 0.5706], ["Si", 0.6668, 0.6669, 0.5704], ["Si", 0.8331, 0.0005, 0.5701], ["Si", 0.6661, 0.1668, 0.5705], ["Si", 0.8332, 0.5008, 0.5701], ["Si", 0.9995, 0.8332, 0.57], ["Si", 0.0006, 0.3339, 0.5702], ["C", 0.1667, 0.5, 0.5557], ["C", 0.3333, 0.8333, 0.5557], ["C", 0.1667, 1.0, 0.5557], ["C", 0.3333, 0.3333, 0.5557], ["C", 0.5, 0.6667, 0.5557], ["C", 0.5, 0.1667, 0.5557], ["C", 0.6667, 0.5, 0.5557], ["C", 0.8333, 0.8333, 0.5557], ["C", 0.6667, 1.0, 0.5557], ["C", 0.8333, 0.3333, 0.5557], ["C", 0.0, 0.6667, 0.5557], ["C", 0.0, 0.1667, 0.5557], ["Si", 0.1667, 0.5, 0.5123], ["Si", 0.3333, 0.8333, 0.5123], ["Si", 0.1667, 1.0, 0.5123], ["Si", 0.3333, 0.3333, 0.5123], ["Si", 0.5, 0.6667, 0.5123], ["Si", 0.5, 0.1667, 0.5123], ["Si", 0.6667, 0.5, 0.5123], ["Si", 0.8333, 0.8333, 0.5123], ["Si", 0.6667, 1.0, 0.5123], ["Si", 0.8333, 0.3333, 0.5123], ["Si", 0.0, 0.6667, 0.5123], ["Si", 0.0, 0.1667, 0.5123], ["C", 0.1667, 0.6667, 0.4979], ["C", 0.3333, 0.0, 0.4979], ["C", 0.1667, 0.1667, 0.4979], ["C", 0.3333, 0.5, 0.4979], ["C", 0.5, 0.8333, 0.4979], ["C", 0.5, 0.3333, 0.4979], ["C", 0.6667, 0.6667, 0.4979], ["C", 0.8333, 0.0, 0.4979], ["C", 0.6667, 0.1667, 0.4979], ["C", 0.8333, 0.5, 0.4979], ["C", 0.0, 0.8333, 0.4979], ["C", 0.0, 0.3333, 0.4979], ["Si", 0.1667, 0.6667, 0.4547], ["Si", 0.3333, 0.0, 0.4547], ["Si", 0.1667, 0.1667, 0.4547], ["Si", 0.3333, 0.5, 0.4547], ["Si", 0.5, 0.8333, 0.4547], ["Si", 0.5, 0.3333, 0.4547], ["Si", 0.6667, 0.6667, 0.4547], ["Si", 0.8333, 0.0, 0.4547], ["Si", 0.6667, 0.1667, 0.4547], ["Si", 0.8333, 0.5, 0.4547], ["Si", 0.0, 0.8333, 0.4547], ["Si", 0.0, 0.3333, 0.4547], ["C", 1.0, 0.5, 0.4404], ["C", 0.1667, 0.8333, 0.4404], ["C", 0.0, 0.0, 0.4404], ["C", 0.1667, 0.3333, 0.4404], ["C", 0.3333, 0.6667, 0.4404], ["C", 0.3333, 0.1667, 0.4404], ["C", 0.5, 0.5, 0.4404], ["C", 0.6667, 0.8333, 0.4404], ["C", 0.5, 1.0, 0.4404], ["C", 0.6667, 0.3333, 0.4404], ["C", 0.8333, 0.6667, 0.4404], ["C", 0.8333, 0.1667, 0.4404], ["Si", 1.0, 0.5, 0.397], ["Si", 0.1667, 0.8333, 0.397], ["Si", 0.0, 0.0, 0.397], ["Si", 0.1667, 0.3333, 0.397], ["Si", 0.3333, 0.6667, 0.397], ["Si", 0.3333, 0.1667, 0.397], ["Si", 0.5, 0.5, 0.397], ["Si", 0.6667, 0.8333, 0.397], ["Si", 0.5, 1.0, 0.397], ["Si", 0.6667, 0.3333, 0.397], ["Si", 0.8333, 0.6667, 0.397], ["Si", 0.8333, 0.1667, 0.397], ["C", 0.1667, 0.6667, 0.3826], ["C", 0.3333, 0.0, 0.3826], ["C", 0.1667, 0.1667, 0.3826], ["C", 0.3333, 0.5, 0.3826], ["C", 0.5, 0.8333, 0.3826], ["C", 0.5, 0.3333, 0.3826], ["C", 0.6667, 0.6667, 0.3826], ["C", 0.8333, 0.0, 0.3826], ["C", 0.6667, 0.1667, 0.3826], ["C", 0.8333, 0.5, 0.3826], ["C", 0.0, 0.8333, 0.3826], ["C", 0.0, 0.3333, 0.3826], ["H", 0.1667, 0.6667, 0.358], ["H", 0.3333, 0.0, 0.358], ["H", 0.1667, 0.1667, 0.358], ["H", 0.3333, 0.5, 0.358], ["H", 0.5, 0.8333, 0.358], ["H", 0.5, 0.3333, 0.358], ["H", 0.6667, 0.6667, 0.358], ["H", 0.8333, 0.0, 0.358], ["H", 0.6667, 0.1667, 0.358], ["H", 0.8333, 0.5, 0.358], ["H", 0.0, 0.8333, 0.358], ["H", 0.0, 0.3333, 0.358], ["Si", 0.0026, 0.499, 0.9988], ["Si", 0.1645, 0.8304, 0.0004], ["Si", 0.9923, 0.9909, 0.9971], ["Si", 0.1644, 0.3304, 0.0005], ["Si", 0.3304, 0.6645, 0.0004], ["Si", 0.331, 0.1655, 0.9988], ["Si", 0.5006, 0.4969, 0.9989], ["Si", 0.6656, 0.8301, 0.9999], ["Si", 0.5032, 0.0003, 0.0009], ["Si", 0.6636, 0.3294, 0.0007], ["Si", 0.8336, 0.6615, 0.0006], ["Si", 0.8337, 0.1675, 0.0005], ["C", 0.1652, 0.6642, 0.0148], ["C", 0.3339, 0.9995, 0.0132], ["C", 0.1618, 0.1607, 0.0127], ["C", 0.3335, 0.498, 0.0135], ["C", 0.4995, 0.8311, 0.0143], ["C", 0.4982, 0.3309, 0.0144], ["C", 0.6666, 0.6642, 0.0139], ["C", 0.8313, 0.9986, 0.0134], ["C", 0.6674, 0.166, 0.0151], ["C", 0.8336, 0.4954, 0.0137], ["C", 0.9982, 0.8308, 0.0144], ["C", 0.9998, 0.3329, 0.0146], ["Si", 0.1659, 0.6657, 0.0577], ["Si", 0.3335, 0.0002, 0.0572], ["Si", 0.1652, 0.1648, 0.0568], ["Si", 0.3336, 0.4996, 0.0572], ["Si", 0.5, 0.8329, 0.0576], ["Si", 0.4994, 0.3329, 0.0575], ["Si", 0.6664, 0.6662, 0.0574], ["Si", 0.8332, 0.9997, 0.0571], ["Si", 0.6669, 0.1666, 0.058], ["Si", 0.8338, 0.4991, 0.0574], ["Si", 0.9995, 0.8333, 0.0574], ["Si", 0.9998, 0.3336, 0.0576], ["C", 0.1667, 0.5, 0.072], ["C", 0.3333, 0.8333, 0.072], ["C", 0.1667, 1.0, 0.072], ["C", 0.3333, 0.3333, 0.072], ["C", 0.5, 0.6667, 0.072], ["C", 0.5, 0.1667, 0.072], ["C", 0.6667, 0.5, 0.072], ["C", 0.8333, 0.8333, 0.072], ["C", 0.6667, 1.0, 0.072], ["C", 0.8333, 0.3333, 0.072], ["C", 0.0, 0.6667, 0.072], ["C", 0.0, 0.1667, 0.072], ["Si", 0.1667, 0.5, 0.1153], ["Si", 0.3333, 0.8333, 0.1153], ["Si", 0.1667, 1.0, 0.1153], ["Si", 0.3333, 0.3333, 0.1153], ["Si", 0.5, 0.6667, 0.1153], ["Si", 0.5, 0.1667, 0.1153], ["Si", 0.6667, 0.5, 0.1153], ["Si", 0.8333, 0.8333, 0.1153], ["Si", 0.6667, 1.0, 0.1153], ["Si", 0.8333, 0.3333, 0.1153], ["Si", 0.0, 0.6667, 0.1153], ["Si", 0.0, 0.1667, 0.1153], ["C", 0.1667, 0.6667, 0.1298], ["C", 0.3333, 0.0, 0.1298], ["C", 0.1667, 0.1667, 0.1298], ["C", 0.3333, 0.5, 0.1298], ["C", 0.5, 0.8333, 0.1298], ["C", 0.5, 0.3333, 0.1298], ["C", 0.6667, 0.6667, 0.1298], ["C", 0.8333, 0.0, 0.1298], ["C", 0.6667, 0.1667, 0.1298], ["C", 0.8333, 0.5, 0.1298], ["C", 0.0, 0.8333, 0.1298], ["C", 0.0, 0.3333, 0.1298], ["Si", 0.1667, 0.6667, 0.173], ["Si", 0.3333, 0.0, 0.173], ["Si", 0.1667, 0.1667, 0.173], ["Si", 0.3333, 0.5, 0.173], ["Si", 0.5, 0.8333, 0.173], ["Si", 0.5, 0.3333, 0.173], ["Si", 0.6667, 0.6667, 0.173], ["Si", 0.8333, 0.0, 0.173], ["Si", 0.6667, 0.1667, 0.173], ["Si", 0.8333, 0.5, 0.173], ["Si", 0.0, 0.8333, 0.173], ["Si", 0.0, 0.3333, 0.173], ["C", 1.0, 0.5, 0.1873], ["C", 0.1667, 0.8333, 0.1873], ["C", 0.0, 0.0, 0.1873], ["C", 0.1667, 0.3333, 0.1873], ["C", 0.3333, 0.6667, 0.1873], ["C", 0.3333, 0.1667, 0.1873], ["C", 0.5, 0.5, 0.1873], ["C", 0.6667, 0.8333, 0.1873], ["C", 0.5, 1.0, 0.1873], ["C", 0.6667, 0.3333, 0.1873], ["C", 0.8333, 0.6667, 0.1873], ["C", 0.8333, 0.1667, 0.1873], ["Si", 1.0, 0.5, 0.2307], ["Si", 0.1667, 0.8333, 0.2307], ["Si", 0.0, 0.0, 0.2307], ["Si", 0.1667, 0.3333, 0.2307], ["Si", 0.3333, 0.6667, 0.2307], ["Si", 0.3333, 0.1667, 0.2307], ["Si", 0.5, 0.5, 0.2307], ["Si", 0.6667, 0.8333, 0.2307], ["Si", 0.5, 1.0, 0.2307], ["Si", 0.6667, 0.3333, 0.2307], ["Si", 0.8333, 0.6667, 0.2307], ["Si", 0.8333, 0.1667, 0.2307], ["C", 0.1667, 0.6667, 0.2451], ["C", 0.3333, 0.0, 0.2451], ["C", 0.1667, 0.1667, 0.2451], ["C", 0.3333, 0.5, 0.2451], ["C", 0.5, 0.8333, 0.2451], ["C", 0.5, 0.3333, 0.2451], ["C", 0.6667, 0.6667, 0.2451], ["C", 0.8333, 0.0, 0.2451], ["C", 0.6667, 0.1667, 0.2451], ["C", 0.8333, 0.5, 0.2451], ["C", 0.0, 0.8333, 0.2451], ["C", 0.0, 0.3333, 0.2451], ["H", 0.1667, 0.6667, 0.2696], ["H", 0.3333, 0.0, 0.2696], ["H", 0.1667, 0.1667, 0.2696], ["H", 0.3333, 0.5, 0.2696], ["H", 0.5, 0.8333, 0.2696], ["H", 0.5, 0.3333, 0.2696], ["H", 0.6667, 0.6667, 0.2696], ["H", 0.8333, 0.0, 0.2696], ["H", 0.6667, 0.1667, 0.2696], ["H", 0.8333, 0.5, 0.2696], ["H", 0.0, 0.8333, 0.2696], ["H", 0.0, 0.3333, 0.2696], ["O", 0.8609, 0.525, 0.712], ["O", 0.331, 0.6746, 0.9629], ["O", 0.4991, 0.5011, 0.6661], ["Zr", 0.4575, 0.8696, 0.7034], ["O", 0.7357, 0.6962, 0.7226], ["O", 0.8342, 0.6767, 0.667], ["O", 0.6301, 0.8618, 0.7247], ["O", 0.1572, 0.8199, 0.9638], ["O", 0.2886, 0.1011, 0.7298], ["O", 0.4746, 0.5841, 0.8511], ["O", 0.2424, 0.1513, 0.7844], ["Zr", 0.6637, 0.5056, 0.6977], ["O", 0.3131, 0.3194, 0.8329], ["O", 0.1029, 0.4797, 0.7741], ["Zr", 0.0168, 0.4176, 0.8192], ["O", 0.7622, 0.6878, 0.8395], ["Ta", 0.1291, 0.1657, 0.8189], ["Zr", 0.8218, 0.5457, 0.8659], ["O", 0.3108, 0.1585, 0.6657], ["O", 0.9557, 0.0889, 0.7206], ["O", 0.5251, 0.0408, 0.7326], ["O", 0.9483, 0.6011, 0.825], ["Zr", 0.0713, 0.0217, 0.8962], ["O", 0.5899, 0.0105, 0.9081], ["Zr", 0.3062, 0.4864, 0.6953], ["Zr", 0.8782, 0.3576, 0.6912], ["O", 0.2001, 0.5568, 0.8368], ["O", 0.8048, 0.3289, 0.7885], ["O", 0.83, 0.9031, 0.8916], ["Zr", 0.8096, 0.7757, 0.9337], ["O", 0.0172, 0.5013, 0.9602], ["O", 0.6166, 0.3944, 0.8414], ["Zr", 0.8898, 0.7066, 0.7962], ["O", 0.0066, 0.9187, 0.792], ["O", 0.7177, 0.6159, 0.8966], ["Zr", 0.0265, 0.2772, 0.7462], ["O", 0.2778, 0.0765, 0.8962], ["O", 0.6774, 0.6341, 0.7837], ["Zr", 0.5523, 0.6701, 0.752], ["O", 0.073, 0.0279, 0.8494], ["Ta", 0.6752, 0.1842, 0.9335], ["O", 0.6212, 0.8687, 0.8412], ["Zr", 0.2593, 0.4461, 0.8684], ["O", 0.3498, 0.3754, 0.8996], ["O", 0.9692, 0.5808, 0.8943], ["O", 0.5583, 0.2352, 0.9082], ["Zr", 0.4659, 0.8953, 0.8181], ["O", 0.4076, 0.4651, 0.7782], ["O", 0.3627, 0.6483, 0.7283], ["O", 0.3421, 0.6641, 0.6671], ["O", 0.3328, 0.1769, 0.9613], ["O", 0.8394, 0.1883, 0.665], ["Ta", 0.0293, 0.3303, 0.9312], ["O", 0.8313, 0.6504, 0.9631], ["O", 0.4423, 0.743, 0.7832], ["Zr", 0.5204, 0.4901, 0.818], ["O", 0.2202, 0.2995, 0.7268], ["O", 0.8196, 0.2447, 0.7332], ["O", 0.0111, 0.8257, 0.914], ["O", 0.9885, 0.9987, 0.6648], ["Zr", 0.4493, 0.328, 0.9307], ["Ta", 0.6679, 0.7622, 0.8686], ["Zr", 0.2389, 0.6855, 0.7628], ["O", 0.1518, 0.3319, 0.9633], ["O", 0.0103, 0.5269, 0.6637], ["O", 0.0702, 0.2844, 0.8461], ["O", 0.0324, 0.7132, 0.7624], ["O", 0.8285, 0.3449, 0.8476], ["O", 0.24, 0.7948, 0.7218], ["Zr", 0.4008, 0.3005, 0.7528], ["O", 0.083, 0.4297, 0.7114], ["Ta", 0.6463, 0.2066, 0.7552], ["Ta", 0.6611, 0.2577, 0.8222], ["O", 0.5939, 0.3274, 0.73], ["O", 0.5303, 0.0081, 0.9631], ["Zr", 0.1568, 0.1147, 0.6968], ["O", 0.5063, 0.4891, 0.9614], ["O", 0.3116, 0.8156, 0.9118], ["O", 0.6755, 0.8454, 0.6656], ["O", 0.5395, 0.2829, 0.7862], ["Zr", 0.408, 0.0026, 0.8846], ["Zr", 0.1678, 0.9427, 0.7622], ["O", 0.0441, 0.1889, 0.9098], ["O", 0.014, 0.213, 0.7909], ["Zr", 0.039, 0.7186, 0.6993], ["O", 0.8363, 0.1861, 0.9624], ["O", 0.6517, 0.3127, 0.9628], ["O", 0.6894, 0.3567, 0.6665], ["O", 0.1772, 0.3226, 0.6654], ["O", 0.96, 0.9608, 0.9602], ["O", 0.5529, 0.0968, 0.8473], ["O", 0.4931, 0.9847, 0.6661], ["O", 0.3254, 0.8637, 0.8498], ["O", 0.8468, 0.2949, 0.9122], ["Zr", 0.8164, 0.8891, 0.7005], ["Zr", 0.1071, 0.6877, 0.9284], ["O", 0.5433, 0.725, 0.9033], ["O", 0.4803, 0.4877, 0.722], ["O", 0.5989, 0.0806, 0.7918], ["O", 0.0311, 0.8935, 0.7157], ["O", 0.1584, 0.4877, 0.9067], ["Zr", 0.485, 0.8168, 0.9351], ["O", 0.1577, 0.8305, 0.6642], ["O", 0.2935, 0.8799, 0.7847], ["O", 0.6594, 0.8197, 0.9614]]}, "definitions": "The barrier for holes is the channel's valence edge less the insulator's, and that for electrons is the insulator's conduction edge less the channel's. By our own rule, the glass's valence edge passes over one filled level for every 20 anions, which in oxides usually puts it 0.2 to 0.7 eV under the highest, and with nitrogen can put it further. Its conduction edge passes over up to as many empty levels that are spread over fewer than ten atoms.", "run_times": ["r²SCAN and HSE06 on the channel's crystal (8 atoms): 8 s on 16 vCPUs (Intel Xeon).", "melt, quench and vibrations of the glass with PET-MAD, 6 runs (93 atoms): 1,764 to 1,951 s each on 4 vCPUs (AMD EPYC).", "r²SCAN relaxation of the glass in the DFT code, 6 runs (93 atoms): 109 to 373 s each on 16 vCPUs (AMD EPYC, Intel Xeon).", "levels of the glass in the DFT code, once with HSE06 and twice with dielectric-dependent PBE0, 6 runs (93 atoms): 173 to 375 s each on 16 vCPUs (AMD EPYC).", "melt and quench of the insulator on the channel with PET-MAD, 10 runs (273 atoms): 661 to 1,506 s each on 16 vCPUs (AMD EPYC, Intel Xeon).", "r²SCAN relaxation of the stack in the DFT code, 10 runs (369 atoms): 159 to 1,036 s each on 16 vCPUs (AMD EPYC, Intel Xeon)."]}